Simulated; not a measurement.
{"formula": "Ag2Ti4O9", "space_group": "C2/m", "property": "point defect", "of": {"defect": "Ti vacancy", "site": ["Ti", "4i", 0.3017, 0, 0.6085]}, "method": {"name": "r²SCAN supercell at one k-point, searched from several starting structures in PBEsol, corrected for its size, and set against HSE06's band edges", "program": "VASP 6.6.1, with our DFT code for the band edges and the permittivity, our DFT code for the search for higher spins, and pydefect 0.10.1 for the correction", "known_error": "This sort of defect wasn't checked systematically, but donors' levels deeper than 0.1 eV were 0.4 eV from measured ones on average, and anion vacancies' 0.6 eV, and localised holes were up to 0.8 eV too deep; formation energies were 0.5 eV off for Schottky and Frenkel pairs, nearly all in halides, and a like calculation of neutral oxygen vacancies was 0.8 eV off."}, "notes": ["At a charge of −2 or above, the vacancy's holes can bond the anions around it in many ways. So further starting structures brought those anions together, or moved one towards the empty site. The most promising new structures, if any, were also relaxed in r²SCAN, and count where it finds them clearly lower. A still lower one isn't ruled out.", "The remaining notes are on the crystal's structure and ground state.", "r²SCAN puts Cu's and Ag's filled d levels too high, so such a compound's gap is typically 0.8 to 1.5 eV too narrow, and can close."], "caution": "Some of these results are doubtful; see the notes after them.", "values": {"host_band_gap_eV": 3.17, "stable_charges": null, "transition_levels": [{"charges": "0/-2", "above_valence_band_eV": null, "below_conduction_band_eV": null}, {"charges": "-2/-3", "above_valence_band_eV": null, "below_conduction_band_eV": null}, {"charges": "-3/-4", "above_valence_band_eV": 1.42, "below_conduction_band_eV": 1.75, "kind": "hole localised at the defect"}], "formation_energy_with_fermi_level_at_valence_band_top_eV": {"0": null, "-2": null, "-3": 4.36, "-4": 5.78}, "formation_energy_with_fermi_level_in_mid_gap_eV": -0.56, "growth_for_these_energies": {"chemical_potentials_from_elements_at_0_K_eV": {"Ti": -9.37}, "in_equilibrium_with": ["the phases into which the crystal would decompose, in its place", "solid Ag₂O from the Materials Project", "solid TiO₂ from the Materials Project", "solid Ag₃O from the Materials Project"]}, "unpaired_electrons": {"0": 2, "-2": null, "-3": 1, "-4": 0}, "capture_of_a_carrier": {"charge_before": -3, "captures": "electron", "zero_phonon_line_eV": 1.75, "relaxation_energy_eV": 0.64, "mean_phonon_energy_meV": 67, "huang_rhys_factor": 9.5, "classical_barrier_to_nonradiative_capture_eV": 0.49, "emission_peak_if_radiative_eV": 1.11, "emission_width_at_300_K_eV": 0.52}}, "structure": {"cell": {"a": 17.558, "b": 3.721, "c": 12.132, "beta": 110.05}, "sites": [["Ag", "4i", 0.0187, 0, 0.38], ["Ag", "4i", 0.0599, 0, 0.1582], ["Ti", "4i", 0.2564, 0, 0.8363], ["Ti", "4i", 0.3017, 0, 0.6085], ["Ti", "4i", 0.3454, 0, 0.3818], ["Ti", "4i", 0.3854, 0, 0.1441], ["O", "4i", 0.144, 0, 0.8439], ["O", "4i", 0.1873, 0, 0.6333], ["O", "4i", 0.229, 0, 0.421], ["O", "4i", 0.2708, 0, 0.2058], ["O", "4i", 0.3189, 0, 0.9815], ["O", "4i", 0.3437, 0, 0.7662], ["O", "4i", 0.3881, 0, 0.5505], ["O", "4i", 0.4306, 0, 0.3348], ["O", "4i", 0.4813, 0, 0.136]], "relaxed_in": "r²SCAN", "starting_structure": "a calculated one from the Materials Cloud three-dimensional crystals database, as copied in the data set Massive Atomic Diversity"}, "ground_state": {"method": "r²SCAN", "program": "our DFT code", "energy_above_hull_meV_per_atom": 20, "magnetic_order": "none"}, "notes_on_the_results": {"notes": ["Charges from +2 to −4 were calculated, in a supercell of 90 atoms whose images lie 10.4 Å apart. There, at one mean-value k-point, away from Γ, VASP relaxed 51 defect structures with PBEsol, and then, with r²SCAN, the best at each charge that the defect held. A relaxation stops, often at its first step in the second functional, once it is predicted to gain under 4 meV more in the first or 8 meV in the second, and that gain is counted. One that runs out of steps may have up to 50 meV left. The size correction (after Kumagai and Oba) uses a static permittivity of 14 to 24 by axis. Of three sites it is on the one that is lowest at a charge of −4, by 0.31 and 3.02 eV in PBEsol. Its other charges were started only there, and on another site its levels may differ. Of the four sites that Ti has, only three were calculated.", "Aligned by the mean electrostatic potential, HSE06's valence-band top lies 0.68 eV below r²SCAN's, and its conduction-band bottom 0.56 eV above r²SCAN's, whose gap is 1.93 eV with the supercell's settings. Unless it is said below, a deep level stays put while those edges move, so its depth changes by that edge's shift.", "The level (0/−2) isn't settled: at a charge of −1, its hole might trap itself in so polar a crystal, and no distortion that would trap it was calculated. The charge of 0 may not be stable at all, since the state at a charge of −1 may lie lower. The level (−2/−3) isn't settled, since if the localised hole comes out too deep, it comes out too near the valence band. At the level (−3/−4) the hole is localised on a single Ag (one with 4 O neighbours). Its energy is taken from the orbital that it empties, in the distorted cell with that orbital filled, since r²SCAN would spread it out, and moves with the valence-band top from r²SCAN to HSE06. It isn't known whether the defect can turn positive.", "At a charge of −4, its 6 nearest O (at first 1.80 to 2.19 Å away) move by 0.1 to 0.4 Å outwards. At a charge of −2, its 6 nearest O (at first 1.80 to 2.19 Å away) move by 0.1 to 0.4 Å outwards. At a charge of 0, with two unpaired electrons and 71% of the atoms' spin on two O, one O atom nearby moves 1.5 Å, and then has 1 O at 1.29 Å. At a charge of −3 the defect has the localised hole. 55% of its orbital is on one Ag, with 14% in all on two O nearby. The Ag's 4 bonds to O, of 2.24 to 2.48 Å, shorten by between 0.10 and 0.19 Å.", "At a charge of +2 it or the atoms near it can rearrange, but the best such structure that was found seems to miss being stable by 0.24 eV (which isn't settled) where it comes nearest: one O atom nearby moves 1.7 Å, into the empty site, and then has 2 O at 1.37 to 1.46 Å.", "By these energies the crystal can't form from O₂ at 1000 K and 1 bar (−1.10 eV for O), so, of the growths that its competing phases allow, the one that needs the least of that gas is taken, whether or not it is the best. These energies put the crystal 20 meV per atom above its competing phases of other formulas, which is within the functional's error, so it is taken as level with them, which narrows the chemical potentials' range or fixes them.", "Where a closed shell's last filled and first empty orbitals lay close in energy and were at least partly localised, our DFT code relaxed it in r²SCAN both without spin and as a triplet. For the charge of +2, where they lay 0.05 eV apart, the triplet puts a hole into the valence band, and so isn't counted as a state of the defect; its total energy is 0.04 eV lower than the closed shell's. With the true, wider gap the defect might hold such a triplet, so the spin at +2 is unsure in r²SCAN. For the charge of 0, where they lay 0.04 eV apart, the triplet was then relaxed in VASP too, and there it lies 0.44 eV lower than the closed shell, and so takes its place. For the charge of −2, where they lay 0.02 eV apart, the triplet puts a hole into the valence band, and so isn't counted as a state of the defect; its total energy is 0.14 eV lower than the closed shell's. With the true, wider gap the defect might hold such a triplet, so the spin at −2 is unsure in r²SCAN. No state with opposed spins and no net moment was sought.", "At a charge of −3 the defect can capture an electron from the conduction-band bottom, which frees 1.75 eV. The atoms then move, by 2.4 amu^½ Å in mass-weighted distance, and give 0.64 eV to phonons, so the emission peaks at 1.11 eV. Of that relaxation, 0.21 eV is the correction for the cell's size, mostly for the ions' polarisation beyond it. The motion and its forces are only those within the cell. By the forces that set off that motion, the phonons' mean energy is 67 meV, and so the Huang–Rhys factor is 9.5. That makes the band 0.49 eV wide at half its height in the cold, and 0.52 eV at 300 K. The two states' parabolas cross 0.49 eV up, which is the classical barrier to capture without light. Any error in HSE06's gap passes into these energies. Stiff modes rule the phonons' mean energy, so the Huang–Rhys factor is a lower bound. The electron is taken from its band's edge, though by this method it first traps itself in this crystal, by 0.26 eV, which would lower the zero-phonon line by as much. In our tests in GaN, this method's emission peaks were 0.15 to 0.9 eV too low.", "This method gives each carrier all of its band edge's move from r²SCAN to HSE06, or none of it, though a carrier may really take a part. Carriers that several atoms near the defect share are given none, which may leave the calculated state too low at a charge of +2, +1, 0 and −2. So the energy at a charge of +2, +1, 0 or −2 turns on that, and isn't settled. That leaves the list of stable charges and the levels (0/−2) and (−2/−3) unsettled.", "These further numbers aren't settled. By r²SCAN's own states, at +2, +1, 0, −1, −2, −3 and −4, without the trapped one, (−1/−2) lies 0.37 eV inside the valence band.", "With the Fermi level at the conduction-band bottom, Ag on Ti's site and a distant vacancy of Ag together seem to cost less, so there this vacancy may turn into such a pair. By this method a hole also traps itself in the perfect crystal, by 0.45 eV, so no more than the rest of its depth binds it to the defect. A charge of −1 may be stable too, since there is only a bound on its energy.", "These numbers aren't settled, and are only for information. The charges that came out stable are 0, −2, −3 and −4.", "With the Fermi level near enough to the conduction-band bottom its energy is below zero, so it would form until it had pushed the Fermi level back.", "The energy at a charge of −2 and the levels beside it aren't settled, since they turn on whether one of its orbitals shifts with a band edge from r²SCAN to HSE06. The size correction reaches 2.0 eV, so the energy at a charge of −4 is less sure. Each charge's spin was chosen at a k-point that splits degenerate levels, and in PBEsol unless another came close there or a triplet was run as above, so a higher one may be the true one. Only the nearest neighbours are listed, so longer bonds may be left out. In such a compound of Ti, HSE06's gap may be too wide as well as too narrow, and the levels' depths err with it. The edges' error also passes into the formation energies of charged states, and of those with a shallow or localised carrier.", "Separate calculations, on this crystal or similar ones, suggest that, at a charge of −1 or −2, the vacancy may have a lower structure than this search found, in which an atom of another element has left its own site for the empty one. So the values that this is estimated to change most aren't given, and others may be off by some tenths of an eV. The other values and notes are for the structures that were found, which may persist behind a barrier that wasn't calculated."]}, "run_times": {"this_property": ["Our DFT code, r²SCAN single point (30 atoms, 36 k-points): 17 s on 4 vCPUs (Intel Xeon 6975P-C).", "Our DFT code, HSE06 single point with band energies (30 atoms, 36 k-points, bands at 2 k-points): 4.6 min on 16 vCPUs (AMD EPYC).", "Our DFT code, r²SCAN single point with band energies (30 atoms, 60 k-points, bands at 4 k-points): 12 s on 16 vCPUs (AMD EPYC).", "Our DFT code, r²SCAN DFPT Γ-point phonons, permittivity and Born charges with their ground state (30 atoms, 60 k-points, further k-points of its own for the field's response): 2.0 min on 16 vCPUs (AMD EPYC).", "pydefect, finite-size charge corrections, 51 runs: 2 to 4 s each on 4 vCPUs, summing to 2.1 min.", "Our DFT code, r²SCAN relaxation of a supercell's atoms, to compare its spins, 6 runs (89 atoms, 1 k-point): from 99 s (3 steps) to 27 min (spin-polarised, 9 steps) on 4 vCPUs (Intel Xeon), summing to 58 min.", "Its runs, timed or not, include those on the perfect crystal, and any on an element, but not those behind its hull of competing phases."]}}